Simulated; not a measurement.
{"formula": "Mg3PtN", "space_group": "Pm-3m", "property": "orbital make-up of the electronic states", "method": {"name": "r²SCAN, with Löwdin's projections of the states", "program": "our DFT code", "known_error": "In our tests on 61 crystals, our DFT code and VASP agreed within 0.05 eV on a centre and 1 point on a share nine times in ten, but another choice of orbitals often changes a share by 10 to 60% of itself, and typically moves a centre by 0.1 eV, or by 0.3 for an early metal's d and 0.7 for a metal's p."}, "notes": ["Our DFT code projects the states on free atoms' orbitals, made orthogonal by Löwdin's method, and our own script averages over energy, so counts and shares are approximate.", "A shell's centre is the mean energy of the middle 80% of its filled states, over all its element's atoms, and its marks are the means around their 10% and 90% points. Its count includes its share of the bonds, so a formally empty shell has one too.", "What a shell has below the lowest energy that is counted, as in the 2s bands of N, O and F, is left out, so its count can be short.", "Energies are from the Fermi level, and states are counted down to −12 eV. A shell may have gaps between its marks, so its centre is a mean and needn't be a level. Weight in a distant band can pull a mark far out, and the centre too.", "Densities of states are of both spins, and are converged to about 5%, except beside narrow peaks and in dips. Those at the Fermi level are averaged over about 0.1 eV, so beside a steep edge they take in its tail.", "These states are calculated without spin–orbit coupling, which would split Pt 5d."], "caution": "Some of these results are doubtful; see the notes after them.", "structure": {"cell": {"a": 4.166}, "sites": [["Mg", "3c", 0, 0.5, 0.5], ["Pt", "1a", 0, 0, 0], ["N", "1b", 0.5, 0.5, 0.5]], "relaxed_in": "r²SCAN", "starting_structure": "a calculated one from the Open Quantum Materials Database"}, "values": {"filled_shells": {"Pt 5d": {"electrons_per_atom": 9.6, "centre_eV": -2.84, "lower_mark_eV": -4.0, "upper_mark_eV": -2.1}, "N 2p": {"electrons_per_atom": 5.0, "centre_eV": -3.73, "lower_mark_eV": -5.6, "upper_mark_eV": -1.9}}, "states_at_the_fermi_level_per_eV_per_atom": 0.32, "mean_states_per_eV_per_atom_in_ranges_from_the_fermi_level": {"−1.5 to 0 eV": 0.13, "−0.3 to 0 eV": 0.31, "0 to 0.3 eV": 0.37, "0 to 1.5 eV": 0.26}, "shares_at_the_fermi_level_percent": {"N 2p": 20, "Pt 5d": 7, "the rest": 74}, "states_at_the_fermi_level_per_eV_per_atom_of_its_element": {"Pt 5d": 0.11, "N 2p": 0.31}}, "ground_state": {"method": "r²SCAN", "program": "our DFT code", "energy_above_hull_meV_per_atom": 142, "magnetic_order": "none"}, "notes_on_the_results": {"notes": ["Within 1.5 eV of the Fermi level the density of states, per eV and atom and averaged over about 0.1 eV, is highest (0.38) at +0.25 eV. Within 1.5 eV of the Fermi level it is lowest (0.009) at the lower end of that range.", "The rest of the states lies in shells that aren't named, such as most elements' outer s, or in no orbital, as between the atoms. At the Fermi level it is so large that the named shells are a poor description. Most metals' empty p shells aren't projected on, so their neighbours' counts and shares take in part of that weight."]}, "run_times": {"this_property": ["Our DFT code, r²SCAN single point with density of states (5 atoms, 9×9×9 k-mesh, 16×16×16 k-mesh for the density of states): 12 s on 4 vCPUs (Intel Xeon)."]}}